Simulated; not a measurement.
{"formula": "Cu3RuO6", "space_group": "R-3", "property": "Mössbauer parameters", "of": {"nucleus": "99Ru"}, "method": {"name": "r²SCAN", "program": "dft", "known_error": "In our tests its isomer shifts missed 11 measured ones by 0.06 mm/s on average, of a range of 1.9."}, "notes": ["The hyperfine field rests on the calculated magnetic order, leaves out its orbital and dipolar parts, which can be as large, and isn't given as a value. In our tests on two oxides, with parallel spins, it was 0.9 and 2.9 times the measured one.", "The isomer shift is against Ru metal, from the density at the nucleus by a straight line that is fitted to the measured shifts of 11 sites. Four of those are complex ions, which we calculated in salts of our own choice. We haven't compared this nucleus's calculated couplings with measured ones.", "The gradients are those of the magnetic state, whose order, uneven filling of the orbitals or slight distortion can give a site a gradient or an asymmetry that the structure's symmetry forbids.", "The gradient at Ru depends on how its open d shell is filled, which spin–orbit coupling, left out here, can change. In our tests on four salts of Fe with nearly degenerate d orbitals, the splittings were mostly 1.6 to 3 times too large.", "The remaining notes are on the crystal's structure and ground state.", "r²SCAN+U can choose the wrong magnetic order, or give one to a crystal that really has none."], "caution": "The crystal's structure or ground state is in some doubt; see the notes after the results.", "values": {"sites": {"Ru1": {"isomer_shift_mm_per_s": 0.1, "quadrupole_coupling_mm_per_s": -0.13, "Vzz_1e21_V_per_m2": -1.65, "asymmetry": 0, "Vzz_axis": "along c", "contact_hyperfine_field_T": null}, "Ru2": {"isomer_shift_mm_per_s": 0.19, "quadrupole_coupling_mm_per_s": -0.21, "Vzz_1e21_V_per_m2": -2.69, "asymmetry": 0, "Vzz_axis": "along c", "contact_hyperfine_field_T": null}}, "mean_isomer_shift_mm_per_s": 0.15}, "structure": {"cell": {"a": 8.759, "c": 9.282}, "sites": [["Cu", "18f", 0.0319, 0.2858, 0.2017], ["Ru", "3a", 0, 0, 0], ["Ru", "3b", 0, 0, 0.5], ["O", "18f", 0.0118, 0.8215, 0.61], ["O", "18f", 0.0196, 0.8334, 0.123]], "relaxed_in": "r²SCAN+U (U = 3 eV on Cu)", "starting_structure": "a calculated one from the Alexandria database"}, "ground_state": {"method": "r²SCAN+U", "program": "dft", "energy_above_hull_meV_per_atom": 85, "magnetic_order": "ferrimagnetic"}, "notes_on_the_results": {"notes": ["The parameters are for atoms at rest. Velocities are for the γ ray of 89.4 keV. They are calculated without the U, on the structure and in the magnetic order that r²SCAN+U gave. The coupling is eQVzz, for the excited level's tabulated quadrupole moment Q of +231 mb (Stone, IAEA, INDC(NDS)-0833, 2021). A site's number counts its element's sites in the structure's order.", "At Ru1 the calculation gives a contact hyperfine field of +39.9 T, counted as positive along the crystal's net spin moment.", "At Ru2 the calculation gives a contact hyperfine field of +24.9 T, counted as positive along the crystal's net spin moment.", "By Löwdin's projections, Ru1's d orbitals hold 6.00 electrons, and dxy + dx²−y² − (dxz + dyz)/2 − dz² is −0.02, with z along the axis of Vzz; Ru2's d orbitals hold 5.99 electrons, and dxy + dx²−y² − (dxz + dyz)/2 − dz² is −0.15, with z along the axis of Vzz. These counts move charge from anions to cations, so they compare only between sites with like neighbours, and to about 0.03 electron. A positive imbalance makes Vzz more positive, but uneven p orbitals, which aren't counted, often outweigh it.", "The remaining notes are on the crystal's structure and ground state.", "The electrons with a U may settle in several states, and this is the lowest that a search found in this cell.", "The crystal comes out as a metal with its U, which suits insulators: a U favours moments, and an order of charges or orbitals that would open a gap can be missed.", "The ground state leaves out spin–orbit coupling, which is strong on Ru, and can change or remove the moments, and with them the order and any gap."]}, "run_times": {"this_property": ["r²SCAN single point (20 atoms, 54 k-points, spin-polarised): 37 s on 4 vCPUs (AMD EPYC).", "r²SCAN single point, 2 runs (20 atoms, 540 k-points, spin-polarised): 65 to 76 s each on 16 vCPUs (AMD EPYC).", "r²SCAN single point with electric field gradients, 2 runs (20 atoms, spin-polarised): 60 s (540 k-points) and 1.9 min (1,024 k-points) on 16 vCPUs (AMD EPYC).", "Together these used 87 vCPU-minutes."]}}